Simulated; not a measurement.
{"formula": "YAgOSe", "space_group": "P4/nmm", "property": "electronic permittivity and Born charges", "method": {"name": "HSE06 perturbation theory, with the ions held, on the structure from r²SCAN", "program": "dft", "known_error": "In our tests of HSE06 on 19 crystals without moments, the electronic permittivity was typically 2% from the measured one, and at worst 35% too low."}, "notes": ["The indices and the reflectance, at normal incidence, hold well below the gap and above the vibrations, and the polarisability is by Clausius and Mossotti's relation. A single permittivity is a mean over directions, and the single index and the reflectance follow from the mean electronic permittivity. The principal indices are listed lowest first, and the birefringence is their spread.", "Tensors have x along a and y in the plane of a and b, and a Born tensor is that of the atom at its site's listed position, with a row for each direction of the field.", "The structure's stability wasn't tested in HSE06.", "The remaining notes are on the crystal's structure and ground state.", "r²SCAN puts Cu's and Ag's filled d levels too high, so such a compound's gap is typically 0.6 to 1.1 eV too narrow, and can close."], "values": {"electronic_permittivity": 6.49, "refractive_index": 2.55, "principal_refractive_indices": [2.498, 2.571, 2.571], "birefringence": 0.073, "reflectance_below_the_gap": 0.19, "electronic_polarisability_Å3_per_formula_unit": 11.3, "electronic_permittivity_tensor": [[6.61, 0, 0], [0, 6.61, 0], [0, 0, 6.24]], "born_charges_e": [{"site": "Ag", "mean": 1.03, "tensor": [[1.07, 0, 0], [0, 1.07, 0], [0, 0, 0.95]]}, {"site": "Y", "mean": 4.43, "tensor": [[4.43, 0, 0], [0, 4.43, 0], [0, 0, 4.42]]}, {"site": "O", "mean": -3.14, "tensor": [[-2.98, 0, 0], [0, -2.98, 0], [0, 0, -3.46]]}, {"site": "Se", "mean": -2.32, "tensor": [[-2.52, 0, 0], [0, -2.52, 0], [0, 0, -1.91]]}]}, "structure": {"origin_choice": 2, "cell": {"a": 3.94, "c": 9.43}, "sites": [["Ag", "2a", 0.75, 0.25, 0], ["Y", "2c", 0.25, 0.25, 0.3845], ["O", "2b", 0.75, 0.25, 0.5], ["Se", "2c", 0.25, 0.25, 0.7909]], "relaxed_in": "r²SCAN", "starting_structure": "a calculated one from the Open Quantum Materials Database"}, "ground_state": {"method": "r²SCAN", "program": "dft", "energy_above_hull_meV_per_atom": 25, "magnetic_order": "none"}, "run_times": {"this_property": ["HSE06 single point (8 atoms, 32 k-points): 16 s on 16 vCPUs (Intel Xeon).", "HSE06 DFPT permittivity and Born charges with their ground state (8 atoms, 32 k-points, 864-point k-mesh for the field's response in a reduced basis, 1,176-point k-mesh for the sum of the electric susceptibility, 18-point k-mesh for the exact exchange in that response): 9.4 min on 32 vCPUs (Intel Xeon).", "Together these used 5.1 vCPU-hours."]}}